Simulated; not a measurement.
{"formula": "TiN", "space_group": "Fm-3m", "property": "relaxed structure and ground state", "method": {"name": "vdW-DF2", "program": "VASP 6.6.1", "in_general": "The crystal is relaxed with density functional theory in VASP, a plane-wave PAW code, using vdW-DF2, a nonlocal van der Waals functional, with spin. DFT starts from a learned potential's guess (PET-MAD or PET-OMat) where that lies near the starting structure, and from the starting structure too where the guess goes far. A few collinear magnetic orders are tried wherever a moment survives, and the relaxation keeps the starting symmetry unless such an order lowers it. All this is at 0 K, for perfectly ordered crystals, without zero-point energy, spin–orbit coupling or a Hubbard U. VASP gives the energies, forces and stresses, and our own optimiser moves the atoms and the cell, with the stress corrected for the finite cutoff."}, "values": {"volume_Å3_per_atom": 10.12, "density_g_per_cm3": 5.08, "formation_energy_eV_per_atom": -1.683, "band_gap_eV": 0.0, "magnetic_order": "none"}, "structure": {"cell": {"a": 4.325}, "sites": [["Ti", "4a", 0, 0, 0], ["N", "4b", 0.5, 0.5, 0.5]], "relaxed_in": "vdW-DF2", "starting_structure": "a measured one from the Crystallography Open Database", "before_relaxation": {"space_group": "Fm-3m", "cell": {"a": 4.238}, "sites": [["Ti", "4a", 0, 0, 0], ["N", "4b", 0.5, 0.5, 0.5]]}}, "measured": ["Measured at an unlisted temperature: a = 4.238 Å (Acta Chemica Scandinavica, 1954; COD 1100036). The relaxed volume is 6.3% larger."], "notes_on_the_results": {"notes": ["Relaxed TiN: space group Fm-3m, 2 atoms in the primitive cell, 10.12 Å³ per atom, 5.08 g/cm³", "Neighbours: Ti has 6 N at 2.16 Å and 12 Ti at 3.06 Å [TiN₆ octahedron]. N has 6 Ti at 2.16 Å.", "Formation energy: −1.683 eV per atom, from hcp Ti (space group P6_3/mmc) and N₂ molecules.", "Magnetism: no moments. No lower state came from starting with parallel spins.", "Band gap (vdW-DF2): none, so it is a metal. The density of states at the Fermi level, averaged over about 0.1 eV, is 0.48 per eV per atom."]}, "run_times": {"this_calculation": ["VASP, vdW-DF2 single point, 3 runs (2 atoms, light settings): from 9 s (2,000 k-points) to 50 s (6×6×6 k-mesh, spin-polarised) on 16 vCPUs, summing to 72 s.", "The learned potential PET-OMat, finite-difference Hessian to precondition DFT's relaxation, 2 runs (2 atoms): 5 to 7 s each on 4 vCPUs (Intel Xeon).", "VASP, vdW-DF2 relaxation, 2 runs (2 atoms, 3 steps): 34 s (13×13×13 k-mesh) and 50 s (17×17×17 k-mesh) on 16 vCPUs.", "VASP, vdW-DF2 single point with band energies (2 atoms, 13×13×13 k-mesh, bands at 177 k-points): 22 s on 16 vCPUs (AMD EPYC).", "Together these used 48 vCPU-minutes."]}}